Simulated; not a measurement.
{"formula": "C13H9BrO", "space_group": "P-1", "property": "electric field gradients and quadrupole couplings", "method": {"name": "r²SCAN+rVV10", "program": "dft", "known_error": "In our tests on 74 crystals, 83 quadrupole couplings of various elements lay typically 10% from the measured ones, and within 25% four times in five, though small ones can be far off."}, "notes": ["The gradients are for atoms at rest. Vzz is the tensor's principal value of largest size. A coupling is the size of eQVzz/h, for the isotope's tabulated quadrupole moment Q (Stone, IAEA, INDC(NDS)-0833, 2021). A site's number counts its element's sites in the structure's order.", "Our tests had no ²H. Where water or a CH₃, NH₃ or NH₄ group turns, a measured coupling is an average, and can be far smaller.", "The remaining notes are on the crystal's structure and ground state.", "In a crystal of molecules, the gap in r²SCAN+rVV10 was typically 35 to 45% narrower than by G₀W₀ in our tests."], "structure": {"cell": {"a": 6.045, "b": 7.082, "c": 11.947, "alpha": 97.8, "beta": 97.81, "gamma": 91.15}, "sites": [["C", "2i", 0.0082, 0.1398, 0.1813], ["C", "2i", 0.0246, 0.2657, 0.4975], ["C", "2i", 0.0479, 0.8433, 0.7093], ["C", "2i", 0.1026, 0.2438, 0.3837], ["C", "2i", 0.1099, 0.3382, 0.7078], ["C", "2i", 0.1836, 0.2689, 0.6043], ["C", "2i", 0.2126, 0.2152, 0.1627], ["C", "2i", 0.2448, 0.3337, 0.8106], ["C", "2i", 0.3094, 0.3157, 0.3648], ["C", "2i", 0.3628, 0.3028, 0.2546], ["C", "2i", 0.3952, 0.1929, 0.606], ["C", "2i", 0.4555, 0.2585, 0.8092], ["C", "2i", 0.4675, 0.8137, 0.2916], ["H", "2i", 0.0547, 0.6036, 0.2936], ["H", "2i", 0.1066, 0.9341, 0.8894], ["H", "2i", 0.208, 0.8979, 0.6938], ["H", "2i", 0.1884, 0.3889, 0.8905], ["H", "2i", 0.2568, 0.2036, 0.0772], ["H", "2i", 0.304, 0.8734, 0.291], ["H", "2i", 0.4274, 0.3858, 0.435], ["H", "2i", 0.4552, 0.1373, 0.5275], ["H", "2i", 0.5225, 0.3609, 0.2408], ["O", "2i", 0.1761, 0.7219, 0.497], ["Br", "2i", 0.3535, 0.7395, 0.0506]], "relaxed_in": "r²SCAN+rVV10", "starting_structure": "a measured one from the Crystallography Open Database"}, "values": {"sites": {"C1": {"Vzz_1e21_V_per_m2": 2.88, "asymmetry": 0.18}, "C2": {"Vzz_1e21_V_per_m2": 4.64, "asymmetry": 0.13}, "C3": {"Vzz_1e21_V_per_m2": 3.46, "asymmetry": 0.11}, "C4": {"Vzz_1e21_V_per_m2": 2.35, "asymmetry": 0.44}, "C5": {"Vzz_1e21_V_per_m2": 3.51, "asymmetry": 0.1}, "C6": {"Vzz_1e21_V_per_m2": 2.35, "asymmetry": 0.37}, "C7": {"Vzz_1e21_V_per_m2": 3.4, "asymmetry": 0.11}, "C8": {"Vzz_1e21_V_per_m2": 2.51, "asymmetry": 0.29}, "C9": {"Vzz_1e21_V_per_m2": 3.39, "asymmetry": 0.11}, "C10": {"Vzz_1e21_V_per_m2": 3.03, "asymmetry": 0.05}, "C11": {"Vzz_1e21_V_per_m2": 3.47, "asymmetry": 0.08}, "C12": {"Vzz_1e21_V_per_m2": -3.71, "asymmetry": 0.5}, "C13": {"Vzz_1e21_V_per_m2": 2.63, "asymmetry": 0.26}, "H1": {"Vzz_1e21_V_per_m2": 2.83, "asymmetry": 0.04, "isotope": "2H", "quadrupole_coupling_size_MHz": 0.195, "highest_NQR_line_MHz": 0.148}, "H2": {"Vzz_1e21_V_per_m2": 2.89, "asymmetry": 0.05, "isotope": "2H", "quadrupole_coupling_size_MHz": 0.199, "highest_NQR_line_MHz": 0.152}, "H3": {"Vzz_1e21_V_per_m2": 2.85, "asymmetry": 0.05, "isotope": "2H", "quadrupole_coupling_size_MHz": 0.197, "highest_NQR_line_MHz": 0.15}, "H4": {"Vzz_1e21_V_per_m2": 2.88, "asymmetry": 0.07, "isotope": "2H", "quadrupole_coupling_size_MHz": 0.199, "highest_NQR_line_MHz": 0.152}, "H5": {"Vzz_1e21_V_per_m2": 2.88, "asymmetry": 0.05, "isotope": "2H", "quadrupole_coupling_size_MHz": 0.199, "highest_NQR_line_MHz": 0.152}, "H6": {"Vzz_1e21_V_per_m2": 2.85, "asymmetry": 0.06, "isotope": "2H", "quadrupole_coupling_size_MHz": 0.197, "highest_NQR_line_MHz": 0.151}, "H7": {"Vzz_1e21_V_per_m2": 2.9, "asymmetry": 0.06, "isotope": "2H", "quadrupole_coupling_size_MHz": 0.2, "highest_NQR_line_MHz": 0.153}, "H8": {"Vzz_1e21_V_per_m2": 2.88, "asymmetry": 0.06, "isotope": "2H", "quadrupole_coupling_size_MHz": 0.199, "highest_NQR_line_MHz": 0.153}, "H9": {"Vzz_1e21_V_per_m2": 2.87, "asymmetry": 0.05, "isotope": "2H", "quadrupole_coupling_size_MHz": 0.198, "highest_NQR_line_MHz": 0.151}, "O": {"Vzz_1e21_V_per_m2": -18.1, "asymmetry": 0.24, "isotope": "17O", "quadrupole_coupling_size_MHz": 11.2, "highest_NQR_line_MHz": 3.32}, "Br": {"Vzz_1e21_V_per_m2": 72.5, "asymmetry": 0.14, "Vzz_axis": "towards a neighbouring C", "isotope": "79Br", "quadrupole_coupling_size_MHz": 541, "highest_NQR_line_MHz": 272}}}, "ground_state": {"method": "r²SCAN+rVV10", "program": "dft", "energy_above_hull_meV_per_atom": 209, "magnetic_order": "none"}, "notes_on_the_results": {"notes": ["By Löwdin's projections, Br's p orbital along the axis of Vzz holds 1.21 electrons, and the two across it 1.94 each on average. These counts move charge from anions to cations, so they compare only between sites with like neighbours, and to about 0.03 electron. In our tests such counts followed large changes of a gradient, but not always those of about 10%."]}, "run_times": {"this_property": ["r²SCAN+rVV10 single point with electric field gradients (48 atoms, 90 k-points): 24 s on 16 vCPUs (AMD EPYC).", "r²SCAN+rVV10 single point (48 atoms, 90 k-points): 27 s on 16 vCPUs (AMD EPYC).", "Together these used 14 vCPU-minutes."]}}